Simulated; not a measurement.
{"formula": "PtZr6N4", "space_group": "Cmcm", "property": "electric field gradients and quadrupole couplings", "method": {"name": "r²SCAN", "program": "dft", "known_error": "In our tests on 74 crystals, 83 quadrupole couplings of various elements lay typically 10% from the measured ones, and within 25% four times in five, though small ones can be far off."}, "notes": ["The gradients are for atoms at rest. Vzz is the tensor's principal value of largest size. A coupling is the size of eQVzz/h, for the isotope's tabulated quadrupole moment Q (Stone, IAEA, INDC(NDS)-0833, 2021). A site's number counts its element's sites in the structure's order.", "Spin–orbit coupling is left out, which can move the gradients at and beside Pt. In our tests it moved some heavy elements' by next to nothing, and Bi's in Bi₂Se₃ by over half."], "caution": "Some of these results are doubtful; see the notes after them.", "values": {"sites": {"Pt": {"Vzz_1e21_V_per_m2": null}, "Zr1": {"Vzz_1e21_V_per_m2": -3.35, "asymmetry": 0.2, "isotope": "91Zr", "quadrupole_coupling_size_MHz": 14.3, "highest_NQR_line_MHz": 4.25}, "Zr2": {"Vzz_1e21_V_per_m2": 2.64, "asymmetry": 0.31, "isotope": "91Zr", "quadrupole_coupling_size_MHz": 11.2, "highest_NQR_line_MHz": 3.31}, "Zr3": {"Vzz_1e21_V_per_m2": -1.78, "asymmetry": 0.01, "isotope": "91Zr", "quadrupole_coupling_size_MHz": 7.58, "highest_NQR_line_MHz": 2.27}, "Zr4": {"Vzz_1e21_V_per_m2": 1.76, "asymmetry": 0.79, "isotope": "91Zr", "quadrupole_coupling_size_MHz": 7.48, "highest_NQR_line_MHz": 2.05}, "N1": {"Vzz_1e21_V_per_m2": -0.3, "asymmetry": 0.51, "Vzz_axis": "at 47° to its shortest bond (to Zr)", "isotope": "14N", "quadrupole_coupling_size_MHz": 0.147, "highest_NQR_line_MHz": 0.129}, "N2": {"Vzz_1e21_V_per_m2": -1.01, "asymmetry": 0.27, "Vzz_axis": "towards a neighbouring Zr", "isotope": "14N", "quadrupole_coupling_size_MHz": 0.498, "highest_NQR_line_MHz": 0.408}}}, "structure": {"cell": {"a": 3.315, "b": 11.072, "c": 17.257}, "sites": [["Pt", "4c", 0, 0.1597, 0.25], ["Zr", "4a", 0, 0, 0], ["Zr", "4c", 0, 0.8498, 0.25], ["Zr", "8f", 0, 0.2763, 0.0787], ["Zr", "8f", 0, 0.462, 0.6498], ["N", "8f", 0, 0.0951, 0.6205], ["N", "8f", 0, 0.3626, 0.539]], "relaxed_in": "r²SCAN", "starting_structure": "a calculated one from the Alexandria database"}, "ground_state": {"method": "r²SCAN", "program": "dft", "energy_above_hull_meV_per_atom": 24, "magnetic_order": "none"}, "notes_on_the_results": {"notes": ["In 10²¹ V/m², Vzz comes out as +31.9 (asymmetry 0.42) at Pt. That isn't given as a value, since it's what is left of large parts that cancel, on which our codes have disagreed.", "At N1, a coarser mesh of k-points changes the gradient by 6%.", "By Löwdin's projections, N1's p orbital along the axis of Vzz holds 1.42 electrons, and the two across it 1.41 each on average; N2's p orbital along the axis of Vzz holds 1.42 electrons, and the two across it 1.41 each on average. These counts move charge from anions to cations, so they compare only between sites with like neighbours, and to about 0.03 electron. In our tests an imbalance of under 0.2 electron followed the gradient poorly.", "At Zr1, Zr2, Zr3 and Zr4, a coarser mesh of k-points may change the gradient by up to a quarter, or by 0.04 × 10²¹ V/m² where it is small."]}, "run_times": {"this_property": ["r²SCAN single point with electric field gradients, 2 runs (22 atoms): 11 s (300 k-points) and 48 s (588 k-points) on 16 vCPUs.", "r²SCAN single point (22 atoms, 300 k-points): 17 s on 16 vCPUs (AMD EPYC).", "Together these used 20 vCPU-minutes."]}}